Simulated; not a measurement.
{"formula": "VCrZn4", "space_group": "F-43m", "property": "magnetocrystalline anisotropy and orbital moments", "method": {"name": "r²SCAN with spin–orbit coupling, by second variation with a local stand-in for r²SCAN's exchange–correlation kernel in the spins' response", "program": "dft", "known_error": "We haven't tested its orbital moments against measurements."}, "notes": ["Orbital moments are means over a site's atoms, within atomic spheres, in second variation, and positive where parallel to the atom's spin.", "The finest k-mesh has 432 points, with 58 empty bands and a smearing of 0.1 eV.", "The remaining notes are on the crystal's structure and ground state.", "r²SCAN puts the magnetic metals Cr, Fe and Co too low in energy beside many of their compounds, so one that has been made can seem unstable, most of all where that element is among its competing phases.", "r²SCAN can give a metal moments that are too large, or that the real one lacks, and can choose the wrong order."], "structure": {"cell": {"a": 6.975}, "sites": [["V", "4a", 0, 0, 0], ["Cr", "4c", 0.25, 0.25, 0.25], ["Zn", "16e", 0.625, 0.625, 0.625]], "relaxed_in": "r²SCAN", "starting_structure": "a calculated one from the Alexandria database"}, "values": {"anisotropy_constant_MJ_per_m3": null, "spin_magnetisation_T": 0.11, "orbital_moments_μB": {"spins along a": {"V": -0.038, "Cr": -0.019}}}, "ground_state": {"method": "r²SCAN", "program": "dft", "energy_above_hull_meV_per_atom": 16, "magnetic_order": "ferrimagnetic"}, "notes_on_the_results": {"notes": ["In the calculated order, spins are opposed in all of the Cr–V pairs at 3.02 Å. The real crystal's pattern can be another.", "Spin–orbit coupling is added to the collinear state by second variation. In r²SCAN the spin moments within atomic spheres are V −2.48, Cr 3.50 μB.", "The crystal and its order are cubic, so to second order in the coupling no direction is favoured. The fourth-order constant that is left isn't calculated. In a metal it is usually some hundredths of a MJ/m³, but can be much more where an atom has a large orbital moment."]}, "run_times": {"this_property": ["r²SCAN single point with force-theorem magnetic anisotropy (6 atoms, 432 k-points, spin-polarised): 37 s on 4 vCPUs (Intel Xeon)."]}}